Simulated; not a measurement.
{"formula": "Sr3SeO6", "space_group": "P2_1/c", "property": "relaxed structure and formation energy", "method": {"name": "r²SCAN", "program": "dft", "known_error": "On oxides and halides in our tests, it missed measured formation enthalpies by 0.07 eV per atom and volumes by 1% on average. Its competing phases and elements may have used any of our builds. Put on one zero, their energies agreed within 0.13 meV per atom in nine of ten, but about one magnetic run in fifty ended in another state."}, "notes": ["A learned potential took the relaxation's first steps, and DFT finished it. No distortion of lower symmetry was looked for, except any that an order of spins or orbitals brings, so the crystal may be unstable against one.", "The hull is built from a list of measured and predicted phases of these elements, in the same method. Most of those were relaxed by a learned potential and then loosely by DFT, which in a few left the potential's cell as it was.", "A label such as Sr1 counts that element's sites, in the structure's order.", "The formation energy is relative to fcc Sr (ferromagnetic in r²SCAN, unlike the real metal; the moments lower that metal by about 8 meV per Sr atom), trigonal Se and O₂ molecules.", "The gap in r²SCAN is typically 20 to 30% too narrow, by our tests."], "structure": {"cell": {"a": 5.78, "b": 5.84, "c": 9.974, "beta": 124.71}, "sites": [["Sr", "2a", 0, 0, 0], ["Sr", "4e", 0.26, 0.0369, 0.7506], ["Se", "2d", 0.5, 0, 0.5], ["O", "4e", 0.2116, 0.0236, 0.2869], ["O", "4e", 0.2881, 0.6816, 0.0368], ["O", "4e", 0.3694, 0.2494, 0.0452]], "relaxed_in": "r²SCAN", "before_relaxation": {"source": "a calculated one from the Alexandria database", "space_group": "P2_1/c", "cell": {"a": 5.823, "b": 5.935, "c": 10.076, "beta": 124.65}, "sites": [["Sr", "2a", 0, 0, 0], ["Sr", "4e", 0.2605, 0.0404, 0.7494], ["Se", "2d", 0.5, 0, 0.5], ["O", "4e", 0.2061, 0.0299, 0.2868], ["O", "4e", 0.2858, 0.6802, 0.0378], ["O", "4e", 0.3759, 0.2483, 0.0502]]}}, "values": {"formation_energy_eV_per_atom": -2.292, "energy_above_hull_meV_per_atom": 26, "cohesive_energy_eV_per_atom": 4.79, "band_gap_eV": 3.49, "gap_is_direct": false, "least_direct_gap_eV": 3.54, "density_g_per_cm3": 5.25, "volume_Å3_per_atom": 13.84, "magnetic_order": "none", "dimensions_of_bonding": 3, "is_polar": false, "nearest_neighbours_Å": {"Se–O": 1.81, "Sr–O": 2.38}, "neighbours": {"Sr1": "6 O (2 at 2.38, 2 at 2.39 and 2 at 2.41 Å) [SrO₆ octahedron, angles 87 to 93°]", "Sr2": "10 O (8 at 2.56 to 2.94 and 2 at 3.30 to 3.32 Å) [2 more O at 3.46 to 3.54 Å]", "Se": "6 O (4 at 1.81 and 2 at 1.82 Å) [SeO₆ octahedron]", "O1": "1 Se at 1.81 Å and 5 Sr (3 at 2.39 to 2.63 and 2 at 3.30 to 3.32 Å)", "O2": "1 Se at 1.81 Å and 4 Sr at 2.38 to 2.94 Å", "O3": "1 Se at 1.82 Å and 4 Sr at 2.41 to 2.91 Å"}, "shortest_distances_of_other_pairs_Å": {"Sr–Se": 3.39, "Sr–Sr": 3.4}, "lowest_mixture_of_other_formulas": [{"formula": "SrSeO4", "space_group": "P2_1/c", "share_of_atoms": 0.6, "formation_energy_eV_per_atom": -1.856, "structure_is_from": "the Materials Project"}, {"formula": "SrO", "space_group": "Fm-3m", "share_of_atoms": 0.4, "formation_energy_eV_per_atom": -2.976, "structure_is_from": "the Materials Project"}], "energy_above_that_mixture_meV_per_atom": 12}, "notes_on_the_results": {"notes": ["Through its 6 O, Sr1 shares faces with 4 Sr, edges with 4 Sr, and corners with 6 Se. Through its 10 O, Sr2 shares faces with 4 Sr and 2 Se, edges with 6 Sr and 2 Se, and corners with 8 Sr. Through its 6 O, Se shares faces with 4 Sr, edges with 4 Sr, and corners with 6 Sr.", "The crystal lies 26 meV per atom above another structure of this formula, one built by analogy with a form of Sr₃WO₆, in space group Cc. That structure has a formation energy of −2.318 eV per atom and 13.5 Å³ per atom, and is listed with 60 atoms in its primitive cell. On its own mesh of k-points, that structure's gap is 3.2 eV in r²SCAN.", "The relaxed crystal is itself among the listed phases, one from Alexandria.", "No moments survive from a start with parallel spins.", "The band gap is indirect, from the zone-boundary point k = (0, 0.5, 0.5) to Γ. The least direct gap lies at Γ. Here k is in the reciprocal axes of the conventional cell."]}, "run_times": {"relaxation_and_ground_state": ["The learned potential PET-MAD, first guess at the structure, which DFT may not use (20 atoms): 14 s on 4 vCPUs (AMD EPYC).", "r²SCAN single point (20 atoms, 36 k-points, spin-polarised): 19 s on 4 vCPUs (AMD EPYC).", "r²SCAN single point (20 atoms, 150 k-points): 12 s on 16 vCPUs (AMD EPYC).", "r²SCAN relaxation (20 atoms, 36 k-points, 5 steps): 8 s on 16 vCPUs (AMD EPYC).", "r²SCAN single point with band energies (20 atoms, 36 k-points, bands at 97 k-points): 13 s on 16 vCPUs (AMD EPYC).", "r²SCAN single point with band energies (20 atoms, 36 k-points, bands at 19 k-points): 16 s on 4 vCPUs (AMD EPYC).", "Together these used 12 vCPU-minutes."]}}